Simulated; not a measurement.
{"property": "hyperfine couplings of a paramagnetic defect, as ESR and ENDOR would see them", "host": "α-Al₂O₃", "formula": "Al2O3", "defect": "P on a site of Al", "symbol": "P_Al", "charge": -1, "spin_S": "1/2", "method": "Every coupling is calculated by DFT, and not measured, in the plane-wave PAW program VASP 6.6.1 (a patched build), with the tensors as in Szász, Hornos, Marsman and Gali (Phys. Rev. B 88, 075202). Each is under its method's name: the screened hybrid HSE06; DD-PBE0, an unscreened hybrid with a share of 1/ε∞ = 0.322 of exact exchange (with ε∞ from r²SCAN in our DFT code); the meta-GGA r²SCAN; or the GGA PBEsol. With less exact exchange a trapped carrier tends to spread further. The cell has 190 sites, on r²SCAN's lattice from our DFT code, with the Γ point alone, a cutoff of 400 eV and the PAW files Al_GW, O and P_GW. The starting structure and the spin came from an earlier search over sites, shapes and spins, in r²SCAN and HSE06 in our DFT code. HSE06 relaxed it at that spin, aiming at forces under 0.05 eV/Å. Each method was then made self-consistent at that one structure and spin, from HSE06's orbitals. The contact term includes VASP's perturbative term for the core's polarisation at O, which VASP finds with a GGA's potential in every method. It leaves out the frozen core's polarisation at Al and P. The calculation is scalar-relativistic, with no spin–orbit coupling, and so has no g shift and no orbital term. It has no vibrations either. Nuclear spins, moments and abundances are from EasySpin's table, after Stone (IAEA INDC(NDS)-0658 and 0650).", "lab_check": "For nuclei other than transition-metal guests' own, the method passed its check against 73 measured couplings of 45 centres: HSE06's median error in a coupling's size was 7%, with 65 within 30%. DD-PBE0's was 7%, r²SCAN's 10% and PBEsol's 19%. HSE06's median error in 16 measured quadrupole couplings' sizes was 8%, and 58 of 71 centres had the point group of their source's model. Signs weren't checked, and many of the measured values were read from abstracts or from others' tables. Another 8 measured centres have no finished calculation.", "known_error": "In tests in HSE06 on a few centres, the largest coupling of the atom with the most spin changed by up to 7% in a cell twice as large (5 centres, in SiC, AlN, Si₃N₄ and HfO₂), by up to 3% with a higher cutoff and finer grids (9 centres), and by under 1% when relaxed further (10). In the first two of those tests, weaker couplings changed by up to 11% and 6%. All of those were at the Γ point. For five more centres in smaller cells of InGaZnO₄, In₂O₃ and ZnO, three of them at a mean-value point, the higher cutoff and finer grids changed none by over 4%. In narrower gaps the spin reaches further, and the errors are larger: for Se⁺ in Si, in PBEsol, 512 sites on a mesh changed the nearest Si's coupling by about 20%, and a weaker one by over a factor of two. Each PAW file was tested on a few small radicals or free ions, against all-electron X2C in PySCF in the same functional, with the coupling's operator by our own code. Each isotope below has VASP's error in a for the worst test with s-like spin, and for the worst with pure p or d spin, whose a comes from polarisation alone, where there was such a test. Those errors are percentages of the all-electron HSE06 value, and a positive one lies on the side away from zero. With p or d spin, much of r²SCAN's and PBEsol's difference from HSE06 in a is this error in the core's treatment, so b and the atoms' spins compare the functionals more fairly. The field gradients weren't tested in that way. Quadrupole couplings of B, Zn, Ga, Ge and In may be somewhat off. Searching 47 defects again, with three times the random moves, found a state that was over 0.1 eV lower at 5 of their 154 stable charges (3%), all in oxides.", "definitions": "Couplings are for H = S·A·I, with the state's whole spin S, and include the sign of the isotope's magnetic moment. The isotropic part a is the contact term. The axial part b is half of the dipolar principal value of largest size, so an axial tensor has a + 2b along its axis and a − b across it. At g = 2, 28.0 MHz splits a line by 1 mT. Vzz is the electric field gradient's principal value of largest size, and η is |Vxx − Vyy|/|Vzz|. In the methods other than HSE06, b and Vzz are from the principal values whose axes lie nearest to HSE06's. An atom's spin is the net spin, in electrons, of all the space that is nearer to it than to any other atom, so a vacancy's is shared among its neighbours. The parts by angular momentum are those within its PAW sphere, which misses much of a diffuse orbital and can take in some of a neighbour's. Places are in Å from the defect's middle. They and the axes are in the Cartesian frame of the primitive cell below. A small v is a vacancy.", "notes": ["The quadrupole coupling of Al may be somewhat too small, through its PAW file."], "structure_in_HSE06": {"in_words": "One P lies 0.63 Å from a 6-fold site of Al, with 3 O at 1.88 to 1.90 Å.", "atoms_as_element_x_y_z_spin": ["P 0.00 0.00 0.00 0.68", "O 1.03 -1.56 0.24 0.04", "O 0.84 1.68 0.23 0.04", "O -1.88 -0.11 0.24 0.04"]}, "spin_on_all_atoms_by_element": {"HSE06": {"Al": 0.02, "O": 0.3, "P": 0.68}, "DD-PBE0": {"Al": 0.02, "O": 0.3, "P": 0.69}, "r²SCAN": {"Al": 0.02, "O": 0.32, "P": 0.67}, "PBEsol": {"Al": 0.03, "O": 0.33, "P": 0.64}}, "isotopes": {"³¹P": {"I": "1/2", "γ/2π_MHz/T": 17.251, "natural_abundance_percent": 100.0, "tests_on_radicals": {"with s-like spin": {"all_electron_a_in_HSE06_MHz": 1159, "VASP's_error_percent": {"HSE06": 2, "r²SCAN": -4, "PBEsol": 3}}, "with pure p spin": {"all_electron_a_in_HSE06_MHz": 131, "VASP's_error_percent": {"HSE06": 14, "r²SCAN": -21, "PBEsol": 31}}, "VASP's_error_in_b_in_HSE06_percent": -1}}, "¹⁷O": {"I": "5/2", "γ/2π_MHz/T": -5.774, "Q_barn": -0.0256, "natural_abundance_percent": 0.038, "tests_on_radicals": {"with s-like spin": {"all_electron_a_in_HSE06_MHz": -275, "VASP's_error_percent": {"HSE06": 3, "r²SCAN": 15, "PBEsol": 6}}, "with pure p spin": {"all_electron_a_in_HSE06_MHz": -58.8, "VASP's_error_percent": {"HSE06": 5, "r²SCAN": 69, "PBEsol": 19}}, "VASP's_error_in_b_in_HSE06_percent": 2}}, "²⁷Al": {"I": "5/2", "γ/2π_MHz/T": 11.103, "Q_barn": 0.1466, "natural_abundance_percent": 100.0, "tests_on_radicals": {"with s-like spin": {"all_electron_a_in_HSE06_MHz": 640, "VASP's_error_percent": {"HSE06": -1, "r²SCAN": -5, "PBEsol": 0}}, "with pure p spin": {"all_electron_a_in_HSE06_MHz": -118, "VASP's_error_percent": {"HSE06": 4, "r²SCAN": 11, "PBEsol": -4}}, "VASP's_error_in_b_in_HSE06_percent": 0}}}, "about_the_shells": "No symmetry was imposed on the runs. The approximate point group has those of the crystal's operations that keep the nearby atoms within 0.07 Å (0.2 Å in a flexible network, if its bonds match), and the main spins and their couplings within 15%, in HSE06 or on a mesh if one was run. Spins and tensors are averaged over it, since the supercell and its k-point often have less symmetry than the defect. Where they split like nuclei by more than that, the group found is too low. A shell is the nuclei of one element that lie about as far from the defect's middle and whose principal values match within about 5% of the largest, by symmetry or by chance. Its values are their mean, and its place, neighbours and axis are those of one of them. Only the defect's own atoms, those with the most spin and the most strongly coupled are given, and none that lies nearly as close to the defect's image in the next cell. The values are for one frozen structure, whose spin can be gathered on fewer atoms than ESR finds. A real centre that hops or tunnels between like distortions shows their average, and one on another of the host's sites may differ.", "approximate_point_group": "C3", "shells": [{"nucleus": "³¹P", "count": 1, "role": "the defect's own and the one with the most spin in HSE06", "place_Å": "0.00 0.00 0.00", "neighbours": "3 O at 1.88 to 1.90 Å", "spin_on_each_atom": {"HSE06": 0.68, "DD-PBE0": 0.686, "r²SCAN": 0.667, "PBEsol": 0.644}, "spin_in_its_sphere_in_HSE06": {"p": 0.466, "d": 0.017}, "isotropic_a_MHz": {"HSE06": -232, "DD-PBE0": -254, "r²SCAN": -114, "PBEsol": -79.8}, "axial_b_MHz": {"HSE06": 337, "DD-PBE0": 341, "r²SCAN": 331, "PBEsol": 317}, "principal_values_in_HSE06_MHz": [-569, -569, 441], "axis_of_b_in_HSE06": "0.00 0.00 1.00"}, {"nucleus": "¹⁷O", "count": 3, "place_Å": "-0.76 1.38 -2.09", "from_the_nearest_atom_with_the_most_spin_Å": 2.62, "neighbours": "3 Al at 1.78 to 1.88 Å", "spin_on_each_atom": {"HSE06": 0.03, "DD-PBE0": 0.029, "r²SCAN": 0.03, "PBEsol": 0.033}, "spin_in_its_sphere_in_HSE06": {"s": 0.002, "p": 0.019}, "isotropic_a_MHz": {"HSE06": -18.3, "DD-PBE0": -18.6, "r²SCAN": -19.4, "PBEsol": -17.1}, "core's_part_of_a_in_HSE06_MHz": 3.1, "axial_b_MHz": {"HSE06": -4.31, "DD-PBE0": -4.23, "r²SCAN": -4.38, "PBEsol": -4.64}, "principal_values_in_HSE06_MHz": [-26.9, -14.0, -13.9], "axis_of_b_in_HSE06": "0.22 -0.61 0.76", "quadrupole_coupling_eQVzz/h_MHz": {"HSE06": 3.05, "DD-PBE0": 3.1, "r²SCAN": 2.92, "PBEsol": 2.74}, "η_in_HSE06": 0.65}, {"nucleus": "¹⁷O", "count": 3, "place_Å": "-0.93 1.40 2.36", "from_the_nearest_atom_with_the_most_spin_Å": 2.9, "neighbours": "4 Al at 1.87 to 1.98 Å", "spin_on_each_atom": {"HSE06": 0.029, "DD-PBE0": 0.028, "r²SCAN": 0.029, "PBEsol": 0.03}, "spin_in_its_sphere_in_HSE06": {"s": 0.002, "p": 0.013}, "isotropic_a_MHz": {"HSE06": -14.5, "DD-PBE0": -14.5, "r²SCAN": -16.7, "PBEsol": -15.3}, "core's_part_of_a_in_HSE06_MHz": 2.07, "axial_b_MHz": {"HSE06": -3.12, "DD-PBE0": -3.14, "r²SCAN": -3.42, "PBEsol": -3.12}, "principal_values_in_HSE06_MHz": [-20.7, -11.4, -11.4], "axis_of_b_in_HSE06": "-0.36 0.68 0.64", "quadrupole_coupling_eQVzz/h_MHz": {"HSE06": 2.3, "DD-PBE0": 2.3, "r²SCAN": 2.22, "PBEsol": 2.15}, "η_in_HSE06": 0.41}, {"nucleus": "¹⁷O", "count": 3, "place_Å": "1.03 -1.56 0.24", "from_the_nearest_atom_with_the_most_spin_Å": 1.88, "neighbours": "3 Al at 1.84 to 1.94 Å and 1 P at 1.88 Å", "spin_on_each_atom": {"HSE06": 0.039, "DD-PBE0": 0.038, "r²SCAN": 0.042, "PBEsol": 0.04}, "spin_in_its_sphere_in_HSE06": {"p": 0.021}, "isotropic_a_MHz": {"HSE06": 3.21, "DD-PBE0": 3.42, "r²SCAN": 0.1, "PBEsol": 2.09}, "core's_part_of_a_in_HSE06_MHz": 4.11, "axial_b_MHz": {"HSE06": -6.72, "DD-PBE0": -6.82, "r²SCAN": -7.1, "PBEsol": -6.23}, "principal_values_in_HSE06_MHz": [10.7, -10.2, 9.17], "axis_of_b_in_HSE06": "-0.33 0.56 0.76", "quadrupole_coupling_eQVzz/h_MHz": {"HSE06": 1.94, "DD-PBE0": 1.93, "r²SCAN": 1.95, "PBEsol": 1.84}, "η_in_HSE06": 0.33}, {"nucleus": "²⁷Al", "count": 1, "place_Å": "0.00 0.00 3.18", "from_the_nearest_atom_with_the_most_spin_Å": 3.18, "neighbours": "6 O at 1.87 to 1.98 Å", "spin_on_each_atom": {"HSE06": 0.009, "DD-PBE0": 0.009, "r²SCAN": 0.008, "PBEsol": 0.011}, "spin_in_its_sphere_in_HSE06": {"s": -0.001, "p": -0.001, "d": 0.001}, "isotropic_a_MHz": {"HSE06": -5.84, "DD-PBE0": -6.09, "r²SCAN": -6.19, "PBEsol": -3.54}, "axial_b_MHz": {"HSE06": 0.95, "DD-PBE0": 0.93, "r²SCAN": 0.9, "PBEsol": 1.09}, "principal_values_in_HSE06_MHz": [-6.8, -6.8, -3.93], "axis_of_b_in_HSE06": "0.00 0.00 1.00", "quadrupole_coupling_eQVzz/h_MHz": {"HSE06": 2.38, "DD-PBE0": 2.42, "r²SCAN": 2.28, "PBEsol": 2.23}, "η_in_HSE06": 0.0}, {"nucleus": "²⁷Al", "count": 3, "place_Å": "-0.01 2.72 -1.17", "from_the_nearest_atom_with_the_most_spin_Å": 2.96, "neighbours": "6 O at 1.79 to 2.06 Å", "spin_on_each_atom": {"HSE06": 0.001, "DD-PBE0": 0.001, "r²SCAN": 0.001, "PBEsol": 0.002}, "isotropic_a_MHz": {"HSE06": 3.2, "DD-PBE0": 2.89, "r²SCAN": 3.22, "PBEsol": 4.69}, "axial_b_MHz": {"HSE06": 0.63, "DD-PBE0": 0.62, "r²SCAN": 0.63, "PBEsol": 0.67}, "principal_values_in_HSE06_MHz": [4.45, 2.83, 2.31], "axis_of_b_in_HSE06": "-0.28 0.74 -0.60", "quadrupole_coupling_eQVzz/h_MHz": {"HSE06": -3.67, "DD-PBE0": -3.71, "r²SCAN": -3.54, "PBEsol": -3.53}, "η_in_HSE06": 0.7}, {"nucleus": "²⁷Al", "count": 3, "place_Å": "0.00 -2.75 3.71", "from_the_nearest_atom_with_the_most_spin_Å": 4.62, "neighbours": "6 O at 1.85 to 1.99 Å", "spin_on_each_atom": {"HSE06": 0.001, "DD-PBE0": 0.001, "r²SCAN": 0.001, "PBEsol": 0.001}, "isotropic_a_MHz": {"HSE06": 2.16, "DD-PBE0": 1.95, "r²SCAN": 2.47, "PBEsol": 3.31}, "axial_b_MHz": {"HSE06": 0.36, "DD-PBE0": 0.35, "r²SCAN": 0.38, "PBEsol": 0.39}, "principal_values_in_HSE06_MHz": [2.88, 1.85, 1.74], "axis_of_b_in_HSE06": "0.29 -0.65 0.70", "quadrupole_coupling_eQVzz/h_MHz": {"HSE06": 2.48, "DD-PBE0": 2.52, "r²SCAN": 2.34, "PBEsol": 2.34}, "η_in_HSE06": 0.28}, {"nucleus": "²⁷Al", "count": 3, "place_Å": "0.02 2.80 1.53", "from_the_nearest_atom_with_the_most_spin_Å": 3.19, "neighbours": "6 O at 1.84 to 1.98 Å", "spin_on_each_atom": {"HSE06": 0.0, "DD-PBE0": 0.0, "r²SCAN": 0.0, "PBEsol": 0.0}, "isotropic_a_MHz": {"HSE06": 1.24, "DD-PBE0": 1.17, "r²SCAN": 1.08, "PBEsol": 1.46}, "axial_b_MHz": {"HSE06": 0.66, "DD-PBE0": 0.66, "r²SCAN": 0.66, "PBEsol": 0.66}, "principal_values_in_HSE06_MHz": [2.57, 0.66, 0.51], "axis_of_b_in_HSE06": "-0.11 0.91 0.39", "quadrupole_coupling_eQVzz/h_MHz": {"HSE06": -3.96, "DD-PBE0": -4.0, "r²SCAN": -3.81, "PBEsol": -3.82}, "η_in_HSE06": 0.35}], "agreement_between_methods": {"about": "Each is against HSE06. The overlap is 1 − Σ|s − s′|/Σ(|s| + |s′|) over all atoms, and is 1 where their spins are the same. The counts and the mean are over the shells above that have a principal value of 5 MHz or more in HSE06, and the mean is of the changes' sizes, in the principal value whose axis lies nearest to that of HSE06's largest.", "DD-PBE0": {"overlap_of_the_atoms'_spins": 0.99, "shells_with_the_same_sign_of_a": "5 of 5", "same_strongest_shell": true, "mean_change_in_the_largest_principal_value_percent": 2}, "r²SCAN": {"overlap_of_the_atoms'_spins": 0.98, "shells_with_the_same_sign_of_a": "5 of 5", "same_strongest_shell": true, "mean_change_in_the_largest_principal_value_percent": 14}, "PBEsol": {"overlap_of_the_atoms'_spins": 0.97, "shells_with_the_same_sign_of_a": "5 of 5", "same_strongest_shell": true, "mean_change_in_the_largest_principal_value_percent": 17}}, "host_crystal": {"space_group": "R-3c", "primitive_cell_Å": ["-4.7596 0.0000 0.0000", "2.3798 -4.1219 0.0000", "-2.3798 1.3740 4.3321"], "supercell_matrix": [[-2, -3, -1], [0, 2, -1], [3, 0, -1]], "nearest_image_Å": 12.7}, "run_times": ["a rough start in PBEsol or PBEsol+U, an HSE06 relaxation, and the couplings in HSE06 and then in the three other methods, in VASP (190 atoms): 3,450 s on 16 vCPUs (AMD EPYC)."]}